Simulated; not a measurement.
{"formula": "Ca2Ir2Ga", "space_group": "C2/c", "property": "Mössbauer parameters", "of": {"nucleus": "193Ir"}, "method": {"name": "r²SCAN", "program": "dft", "known_error": "These runs use's own PAW data, which differ from the ground state's."}, "notes": ["Spin–orbit coupling is left out, which can move the gradients at and beside Ir. In our tests it moved some heavy elements' by next to nothing, and Bi's in Bi₂Se₃ by over half."], "values": {"sites": {"Ir": {"isomer_shift_mm_per_s": 1.45, "quadrupole_splitting_mm_per_s": -4.59, "Vzz_1e21_V_per_m2": -29.0, "asymmetry": 0.39, "Vzz_axis": "towards a neighbouring Ir"}}}, "structure": {"cell": {"a": 9.893, "b": 5.685, "c": 7.564, "beta": 102.05}, "sites": [["Ca", "8f", 0.1463, 0.1398, 0.143], ["Ir", "8f", 0.1383, 0.3521, 0.51], ["Ga", "4e", 0, 0.5894, 0.25]], "relaxed_in": "r²SCAN", "starting_structure": "a calculated one from the Alexandria database"}, "ground_state": {"method": "r²SCAN", "program": "dft", "energy_above_hull_meV_per_atom": 0, "magnetic_order": "none"}, "notes_on_the_results": {"notes": ["The parameters are for atoms at rest. Velocities are for the γ ray of 73 keV. The splitting has the sign of eQVzz, for the ground level's tabulated quadrupole moment Q of +751 mb (Stone, IAEA, INDC(NDS)-0833, 2021).", "By Löwdin's projections in the DFT code, Ir's d orbitals hold 8.21 electrons, and dxy + dx²−y² − (dxz + dyz)/2 − dz² is +0.28, with z along the axis of Vzz. These counts move charge from anions to cations, so they compare only between sites with like neighbours, and to about 0.03 electron. A positive imbalance makes Vzz more positive, but uneven p orbitals, which aren't counted, often outweigh it.", "The isomer shift is against Ir metal, from the density at the nucleus by a straight line that is fitted to the measured shifts of 7 sites. So few sites make the known error itself unsure, and five of them are complex ions, which we calculated in salts of our own choice."]}, "run_times": {"this_property": ["r²SCAN single point with electric field gradients (10 atoms, 2,025 k-points): 94 s on 16 vCPUs (Intel Xeon).", "r²SCAN single point with electric field gradients on a coarser k-mesh as a check (10 atoms, 968 k-points): 2.5 min on 4 vCPUs (Intel Xeon).", "r²SCAN single point (10 atoms, 450 k-points): 20 s on 16 vCPUs (AMD EPYC).", "Together these used 40 vCPU-minutes."]}}